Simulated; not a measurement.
{"formula": "RbSn2Br5", "space_group": "I4/mcm", "property": "an insulator's gap by self-consistent GW, with excitons in the screening", "method": {"name": "QSGW with the vertex, starting from the crystal as relaxed in r²SCAN+rVV10", "program": "VASP 6.6.1; our DFT code", "as_run": ["QSGW with the vertex, by VASP on top of our DFT code's G₀W₀, on the structure that r²SCAN+rVV10 relaxed in our DFT code, without spin–orbit coupling or phonons. Starting from HSE06, the levels and orbitals are iterated in both G and the screening, first plainly and then with the attraction between electrons and holes in the screening."], "by_quantity": ["band gap, least direct gap: QSGW with the vertex"], "in_general": "Quasiparticle self-consistent GW, with a vertex that adds the attraction between electrons and holes to its screening, and so removes most of plain QSGW's excess. A like method missed measured gaps by 0.3 eV on average over 101 crystals (Großmann and colleagues, 2025). Spin–orbit coupling and phonons, which both narrow gaps, are left out. Our DFT code calculates the first step and VASP the further cycles. Our own scripts extrapolate the first step in plane waves and k-points, add the cycles' change, corrected for their coarse mesh, and interpolate onto denser bands.", "caveats": ["The vertex's step is from 4 k-points, with 72 filled bands and 34 empty ones. The numerical error is about ±0.32 eV, its largest part from the vertex's bands and cycles."]}, "notes": ["QSGW with the vertex, by VASP on top of our DFT code's G₀W₀, on the structure that r²SCAN+rVV10 relaxed in our DFT code, without spin–orbit coupling or phonons. Starting from HSE06, the levels and orbitals are iterated in both G and the screening, first plainly and then with the attraction between electrons and holes in the screening.", "The attraction between electrons and holes makes the electrons screen more strongly, and that is what narrows the gap."], "structure": {"cell": {"a": 8.355, "c": 14.604}, "sites": [["Rb", "4a", 0, 0, 0.25], ["Sn", "8h", 0.1777, 0.6777, 0], ["Br", "4c", 0, 0, 0], ["Br", "16l", 0.1605, 0.6605, 0.364]], "relaxed_in": "r²SCAN+rVV10", "starting_structure": "a calculated one from the Materials Project"}, "values": {"band_gap_by_QSGW_with_the_vertex_in_eV": 4.37, "least_direct_gap_by_QSGW_with_the_vertex_in_eV": 4.62}, "notes_on_the_results": {"notes": ["Band gap by QSGW with the vertex: 4.37 eV, indirect, from a point near k = (0.3, 0.3, 1) to a point near k = (0, 0, 0.6). The least direct gap is 4.62 eV, at a point near k = (0.06, 0.05, 0.98). Here k is in the reciprocal axes of the conventional cell.", "Between the two edge states HSE06 gives a gap of 3.03 eV, one step of GW from it gives 4.09, QSGW gives 4.62 and QSGW with the vertex gives 4.37.", "Spin–orbit coupling narrows r²SCAN's gap by 0.07 eV, which isn't included."], "on_the_method": {"uncertainty_of_the_calculation": {"band gap": "0.32 eV"}}}, "run_times": {"this_calculation": ["Our DFT code, G₀W₀@HSE06 quasiparticle energies with their ground state, 2 runs (16 atoms, 1,229 bands, 100 eV screening cutoff): 41 s (2×2×2 k-mesh) and 78 s (16 k-points) on 16 vCPUs.", "Our DFT code, G₀W₀@r²SCAN quasiparticle energies with their ground state, 2 runs (16 atoms, 1 k-point): 15 s (1,229 bands, 100 eV screening cutoff) and 37 s (1,383 bands, 105 eV screening cutoff) on 4 vCPUs (AMD EPYC).", "Our DFT code, G₀W₀@r²SCAN quasiparticle energies with their ground state (16 atoms, 1 k-point, 2,591 bands, 165 eV screening cutoff): 32 s on 16 vCPUs (Intel Xeon).", "Our DFT code, G₀W₀@r²SCAN quasiparticle energies with their ground state (16 atoms, 1 k-point, 4,990 bands, 260 eV screening cutoff): 2.4 min on 60 vCPUs (Intel Xeon).", "Our DFT code, r²SCAN+rVV10 single point with band energies (16 atoms, 16 k-points, bands at 2 k-points): 11 s on 4 vCPUs (AMD EPYC).", "Our DFT code, r²SCAN single point, 2 runs (16 atoms): 10 s (16 k-points) and 15 s (75 k-points) on 4 vCPUs (AMD EPYC).", "Our DFT code, r²SCAN single point with band energies (16 atoms, 16 k-points, bands at 38 k-points): 8 s on 16 vCPUs (AMD EPYC).", "Our DFT code, r²SCAN single point with band energies, 5 runs (16 atoms, 16 k-points): from 11 s (bands at 3 k-points) to 17 s (bands at 15 k-points) on 4 vCPUs (AMD EPYC), summing to 69 s.", "Our DFT code, r²SCAN+SOC single point with band energies (16 atoms, 16 k-points, with a search for the band edges over many further k-points): 45 s on 16 vCPUs (AMD EPYC)."]}}